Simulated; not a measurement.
{"formula": "Pb2B2O5", "space_group": "P1", "property": "point defect", "of": {"defect": "Eu on Pb's site", "site": ["Pb", "1a", 0.6642, 0.4707, 0.6621]}, "method": {"name": "r²SCAN supercell at one k-point, searched from several starting structures in PBEsol, relaxed in VASP, given its energies by single points in our DFT code, corrected for its size, and set against HSE06's band edges", "program": "VASP 6.6.1 for the supercells' structures, with our DFT code for their energies, our DFT code for the band edges and the permittivity, and pydefect 0.10.1 for the correction", "known_error": "Levels of a 4f shell weren't checked against measurement, but in r²SCAN Eu's lay 1.1 and 2.9 eV nearer the valence band, in two crystals, than an empirical model of spectra puts them; formation energies were 0.5 eV off for Schottky and Frenkel pairs, nearly all in halides, and a like calculation of neutral oxygen vacancies was 0.8 eV off. All those tests but the oxygen vacancies' had VASP's energies for the supercells, and not our DFT code's. The cells weren't relaxed again in our DFT code, which would usually change the energies only slightly. A capture's relaxation and emission peak are more sensitive to that."}, "notes": ["Where Eu has a partly filled d or f shell, its levels are less sure, since r²SCAN misplaces such a shell. Spin–orbit coupling is left out, though it is strong in the f shell of Eu.", "The remaining notes are on the crystal's structure and ground state.", "The gap in r²SCAN is typically 20 to 30% too narrow, by our tests.", "With spin–orbit coupling a gap in r²SCAN is usually too narrow, so it needn't be nearer the real one than the gap without."], "values": {"host_band_gap_eV": 3.76, "stable_charges": [1, 0, -1], "transition_levels": [{"charges": "+1/0", "above_valence_band_eV": 1.69, "below_conduction_band_eV": 2.07}, {"charges": "0/-1", "above_valence_band_eV": 3.67, "below_conduction_band_eV": 0.09}], "formation_energy_with_fermi_level_at_valence_band_top_eV": {"+1": -0.65, "0": 1.04, "-1": 4.71}, "formation_energy_with_fermi_level_in_mid_gap_eV": 1.04, "growth_for_these_energies": {"favours_the_defect": "most", "chemical_potentials_from_elements_at_0_K_eV": {"Eu": -4.65, "Pb": 0.0}, "in_equilibrium_with": ["elemental Pb", "solid Eu₃B₈O₁₆ (structure by analogy)", "solid Eu₁₂O₃(BO₃)₈ (structure by analogy)"]}, "unpaired_electrons": {"+1": 6, "0": 7, "-1": 8}, "capture_of_a_carrier": {"charge_before": 1, "captures": "electron", "zero_phonon_line_eV": 2.07, "relaxation_energy_eV": null, "mean_phonon_energy_meV": null, "huang_rhys_factor": null, "classical_barrier_to_nonradiative_capture_eV": null, "emission_peak_if_radiative_eV": null, "emission_width_at_300_K_eV": null}}, "structure": {"cell": {"a": 6.999, "b": 7.243, "c": 7.843, "alpha": 76.39, "beta": 76.63, "gamma": 73.66}, "sites": [["Pb", "1a", 0, 0, 0], ["Pb", "1a", 0.0168, 0.0841, 0.4871], ["Pb", "1a", 0.1926, 0.5564, 0.328], ["Pb", "1a", 0.566, 0.9541, 0.8559], ["Pb", "1a", 0.6642, 0.4707, 0.6621], ["Pb", "1a", 0.7514, 0.4872, 0.1711], ["B", "1a", 0.0431, 0.6396, 0.7983], ["B", "1a", 0.1895, 0.3099, 0.6991], ["B", "1a", 0.2023, 0.3453, 0.0069], ["B", "1a", 0.4906, 0.8596, 0.3942], ["B", "1a", 0.5234, 0.1634, 0.1583], ["B", "1a", 0.53, 0.1572, 0.4825], ["O", "1a", 0.0334, 0.2586, 0.0983], ["O", "1a", 0.0455, 0.1889, 0.7305], ["O", "1a", 0.0782, 0.5215, 0.6735], ["O", "1a", 0.117, 0.562, 0.9557], ["O", "1a", 0.305, 0.266, 0.8427], ["O", "1a", 0.3255, 0.2877, 0.5236], ["O", "1a", 0.3445, 0.3235, 0.1262], ["O", "1a", 0.4699, 0.9702, 0.2272], ["O", "1a", 0.4866, 0.6675, 0.4335], ["O", "1a", 0.5153, 0.9504, 0.5223], ["O", "1a", 0.614, 0.2102, 0.2933], ["O", "1a", 0.6627, 0.1712, 0.5965], ["O", "1a", 0.6709, 0.1463, 0.9938], ["O", "1a", 0.9023, 0.4318, 0.407], ["O", "1a", 0.9314, 0.8271, 0.7695]], "relaxed_in": "r²SCAN", "starting_structure": "a calculated one from the Materials Project"}, "ground_state": {"method": "r²SCAN", "program": "our DFT code", "energy_above_hull_meV_per_atom": 0, "magnetic_order": "none"}, "notes_on_the_results": {"notes": ["Charges from +3 to −1 were calculated, in a supercell of 108 atoms whose images lie 11.7 Å apart. There, at one mean-value k-point, away from Γ, VASP relaxed 19 defect structures with PBEsol, and then, with r²SCAN, the best at each charge that the defect held. A relaxation stops, often at its first step in the second functional, once it is predicted to gain under 4 meV more in the first or 8 meV in the second, and that gain is counted. One that runs out of steps may have up to 50 meV left. The size correction (after Kumagai and Oba) uses a static permittivity of 10.8 to 16.0 by axis. Of three sites it is on the one that is lowest at a charge of +1, by 0.00 and 0.09 eV in PBEsol. Its other charges were started only there, and on another site its levels may differ. Of the six sites that Pb has, only three were calculated.", "Aligned by the mean electrostatic potential, HSE06's valence-band top lies 0.48 eV below r²SCAN's, and its conduction-band bottom 0.19 eV above r²SCAN's, whose gap is 3.09 eV with the supercell's settings. These values leave out spin–orbit coupling, which narrows the ground state's gap by 0.14 eV. Unless it is said below, a deep level stays put while those edges move, so its depth changes by that edge's shift.", "The formation energies and levels are from single points in our DFT code with r²SCAN, at the same k-point, on the structures that VASP relaxed: the perfect cell's and the defect's at charges of +1, 0 and −1. The elements' energies are our DFT code's too, as the chemical potentials are. The structures, the spins, the orbitals that decide which states count and the relaxation that follows a capture are VASP's. So are r²SCAN's own gap and band edges above, and the energy by which the perfect crystal traps a carrier, which therefore compares only roughly with the energies here.", "At a charge of +1, with six unpaired electrons and 95% of the atoms' spin on one Eu, it has 6 O at 2.28 to 2.68 Å, where Pb had 3 O at 2.31 to 2.37 Å, and lies 0.3 Å off the site. At a charge of 0, with seven unpaired electrons and 99% of the atoms' spin on one Eu, it has 6 O at 2.38 to 2.85 Å, where Pb had 5 O at 2.31 to 3.05 Å. At a charge of −1, with eight unpaired electrons and 94% of the atoms' spin on one Eu, it has 6 O at 2.38 to 2.84 Å, where Pb had 3 O at 2.31 to 2.37 Å, and lies 0.3 Å off the site.", "At a charge of +1 the defect can capture an electron from the conduction-band bottom, which frees 2.07 eV. The energy that the atoms then give to phonons is uncertain, since before they move the captured carrier may lie partly in a band, so it isn't given, and nor is what follows from it. Any error in HSE06's gap passes into these energies. Transitions within Eu's own d or f shells weren't calculated. The electron is taken from its band's edge, though by this method it first traps itself in this crystal, by perhaps 0.18 eV, which would lower the zero-phonon line by as much.", "O₂ is taken as no richer than at 1000 K and 1 bar, and all else is at 0 K. With the Fermi level less than 0.65 eV above the valence-band top its energy is below zero, so it would form until it had pushed the Fermi level back.", "The level (0/−1) lies inside r²SCAN's own conduction band, and would leave the gap if it moved with that edge to HSE06's. The level (0/−1) lies so near the conduction-band bottom that the charge −1 may not be stable. By this method, the last electron at a charge of −1 is bound hardly more deeply, if at all, than one that traps itself in the perfect crystal, which gains perhaps 0.18 eV with its self-interaction avoided. So it may belong or pass to the host, and that charge may not be stable. Each charge's spin was set by Hund's rule. Only the nearest neighbours are listed, so longer bonds may be left out. In such a compound of Pb, HSE06's gap may be too wide as well as too narrow, and the levels' depths err with it. The edges' error also passes into the formation energies of charged states, and of those with a shallow or localised carrier."]}, "run_times": {"this_property": ["Our DFT code, r²SCAN single point (27 atoms, 36 k-points): 12 s on 16 vCPUs (AMD EPYC).", "Our DFT code, HSE06 single point with band energies (27 atoms, 18 k-points, bands at 4 k-points): 3.3 min on 16 vCPUs (AMD EPYC).", "Our DFT code, r²SCAN single point with band energies (27 atoms, 60 k-points, bands at 4 k-points): 17 s on 16 vCPUs (AMD EPYC).", "Our DFT code, r²SCAN DFPT Γ-point phonons, permittivity and Born charges with their ground state (27 atoms, 36 k-points, further k-points of its own for the field's response): 1.8 min on 16 vCPUs (AMD EPYC).", "pydefect, finite-size charge corrections, 20 runs: 1 to 3 s each on 4 vCPUs, summing to 47 s.", "Our DFT code, r²SCAN single point, 4 runs (108 atoms, 1 k-point): from 85 s to 3.4 min (spin-polarised) on 4 vCPUs (Intel Xeon), summing to 8.9 min.", "Its runs, timed or not, include those on the perfect crystal, and any on an element, but not those behind its hull of competing phases."]}}